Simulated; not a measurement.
{"formula": "RbGd2CuS4", "space_group": "Cmcm", "property": "Mössbauer parameters", "of": {"nucleus": "155Gd"}, "method": {"name": "r²SCAN", "program": "dft", "known_error": "In our tests its isomer shifts missed 17 measured ones by 0.02 mm/s on average, of a range of 0.7."}, "notes": ["The parameters are for atoms at rest. Velocities are for the γ ray of 86.5 keV. The coupling is eQVzz, for the ground level's tabulated quadrupole moment Q of +1270 mb (Stone, IAEA, INDC(NDS)-0833, 2021).", "The isomer shift is against a source in SmPd₃, from the density at the nucleus by a straight line that is fitted to the measured shifts of 17 sites. Thirteen of those sites are in closely related silicides, and none is in an oxide. In our tests on three metals, Vzz was 0.4 to 1.6 times the measured one.", "Spin–orbit coupling is left out, which can move the gradients at and beside Gd. In our tests it moved some heavy elements' by next to nothing, and Bi's in Bi₂Se₃ by over half.", "The gradients are those of the magnetic state, whose order, uneven filling of the orbitals or slight distortion can give a site a gradient or an asymmetry that the structure's symmetry forbids.", "The remaining notes are on the crystal's structure and ground state.", "The gap in r²SCAN is typically 20 to 30% too narrow, by our tests.", "r²SCAN can choose the wrong magnetic order, or give one to a crystal that really has none."], "structure": {"cell": {"a": 4.009, "b": 13.836, "c": 13.821}, "sites": [["Rb", "4c", 0, 0.1062, 0.25], ["Gd", "8f", 0, 0.3656, 0.0613], ["Cu", "4c", 0, 0.8339, 0.25], ["S", "4a", 0, 0, 0], ["S", "4c", 0, 0.423, 0.25], ["S", "8f", 0, 0.2601, 0.6103]], "relaxed_in": "r²SCAN", "starting_structure": "a measured one from the Crystallography Open Database"}, "values": {"sites": {"Gd": {"isomer_shift_mm_per_s": 0.55, "quadrupole_coupling_mm_per_s": 1.07, "Vzz_1e21_V_per_m2": 2.43, "asymmetry": 0.02, "Vzz_axis": "at 77° to its shortest bond (to S)"}}}, "ground_state": {"method": "r²SCAN", "program": "dft", "energy_above_hull_meV_per_atom": 0, "magnetic_order": "antiferromagnetic"}, "notes_on_the_results": {"notes": ["No hyperfine field is given, since in our tests at Eu and Gd its contact part was 3 to 8 times the whole measured field."]}, "run_times": {"this_property": ["r²SCAN single point with electric field gradients (16 atoms, 96 k-points, spin-polarised): 54 s on 16 vCPUs (AMD EPYC)."]}}